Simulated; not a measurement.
{"property": "adsorption energy beyond DFT", "adsorbate": "H2O", "adsorbate_name": "water", "adsorbate_formula": "H2O", "surface": "TiN(111), with a full layer of O in the places of the next N", "series": ["Adsorption of the hydrides of C, N, O and F on TiN(111), with a full layer of O in the places of the next N, changing the element", "Adsorption of water and the alcohols, ROH, on TiN(111), with a full layer of O in the places of the next N, changing the group R", "Adsorption of OHx on TiN(111), with a full layer of O in the places of the next N, changing the number of H", "Adsorption of oxidants on TiN(111), with a full layer of O in the places of the next N, changing the oxidant", "Adsorption of H2O on TiN(111), changing how the surface is ended"], "definition": "The energy of the slab with one adsorbate, less those of the relaxed clean slab and the free adsorbate, so that a negative one means binding. It has no zero-point, thermal or spin–orbit term.", "slab": "The slab was cut from the bulk crystal, with 7 atomic layers, of which 4 are Ti. The lowest 3 are held at the bulk's places. A held layer of O covers its back. Its cell has 48 Ti, 36 N and 24 O, and one adsorbate on one side, which is 1.08 per nm².", "structures": "A value beyond DFT is from single points on r²SCAN+rVV10's lattice and structures, and not at its own minimum. The structure with the adsorbate is the lowest found in which it stays whole, from poses that learned potentials proposed. Its O is bonded to 1 Ti of the surface.", "methods": {"RPA": "Exact exchange and the RPA's correlation on PBEsol's orbitals, with PAW, cutoffs of 570 eV for the orbitals and 200 eV for the response, and the DFT code's own corrections for that cutoff and for the mesh. It takes the whole slab, without spin, in a cell 24 Å high, with a shifted 2×2 mesh, and the free adsorbate in a box. The slab has Fermi–Dirac smearing of 0.1 eV.", "the functionals": "Plane-wave PAW DFT, with a dipole correction and Gaussian smearing of 0.2 eV, extrapolated to none. r²SCAN+rVV10 relaxed the slabs at a cutoff of 570 eV with a shifted 2×2 mesh, and their energies are single points with a shifted 3×3 mesh. rev-vdW-DF2, vdW-DF2 and RPBE each relaxed the lowest structure and its references again, with no search of its own (so a looser form may be lower in it) and with the slab scaled to its own lattice, at 510 eV (570 for vdW-DF2). The free adsorbate is in a box, at Γ with 0.01 eV of smearing. The DFT code's cutoffs are the middle of a smooth edge, and its single points have its search for lower electronic states. The slab's runs have no spin."}, "known_errors": {"beyond DFT": "This sort of face and adsorbate is unchecked against measurements. In tests of convergence alone, a finer mesh or a higher response cutoff moved the RPA by 0.01 eV (1%) on average.", "the functionals": "This sort of face wasn't checked against measurements. On others r²SCAN+rVV10 mostly bound small adsorbates too strongly, with mean errors of 23% for atoms, radicals and CO on bare metals, 31% for other molecules there and 41% on bare conducting compounds. Against the RPA on its own structures, on Cu, Ru, Mo and TiN, r²SCAN+rVV10 bound molecules more strongly by 0.42 eV on average (44%, in 38 cases), and atoms and radicals by 0.45 eV (12%, in 17). rev-vdW-DF2 did so by 21% and 13%. In 70 random cases, two searches that were at least as thorough as this one differed by over 0.05 eV in five (by up to 1.2 eV, or about 50%), and in a sixth only one of them found a minimum with the molecule whole. So a lower structure is missed in a few per cent or more. In 25 cases, 1.3 to 2 times the area moved the energy by 0.02 eV on average (1%), and 0.19 at most. On ten metallic faces two more held layers moved CO's and O's energies by 0.06 eV on average (2%), and by 0.13 at most."}, "notes": ["The full, ordered layer is an idealised ending."], "doubts": ["Some of these results are doubtful; see the notes after them."], "adsorption_energy_eV": {"RPA": -0.13, "r²SCAN+rVV10": -0.28, "rev-vdW-DF2": -0.18, "vdW-DF2": -0.65, "RPBE": 0.08}, "agreement": "The methods disagree on the sign, which isn't negative in RPBE.", "structure": {"about": "In Å, from the slab's nearest atom, with z along the outward normal.", "cell_ang": [[10.347, 0.0, 0.0], [-5.174, 8.961, 0.0], [0.0, 0.0, 26.0]], "adsorbate": ["O 0.80 -1.56 1.86", "H 0.29 -2.34 2.11", "H 0.26 -0.79 2.10"], "nearest_atoms_of_the_slab": ["O 0.00 0.00 0.00", "O 0.00 -3.12 0.00", "Ti 0.89 -1.56 -0.44", "O 2.67 -1.56 0.00", "O -2.56 -1.56 -0.03", "Ti -1.72 -0.07 -1.04", "Ti -1.72 -3.05 -1.04", "O 2.62 -4.56 -0.03", "O 2.62 1.43 -0.04", "Ti 0.91 -4.57 -1.04"]}, "notes_on_the_results": {"doubts": ["In vdW-DF2 the adsorbate moved the slab otherwise than in r²SCAN+rVV10, by up to 1.0 Å."]}, "run_times": ["the RPA on PBEsol's orbitals, in the DFT code, 2 runs (108 to 111 atoms): 159 s each on one H200.", "the RPA on PBEsol's orbitals, for the free adsorbate, in the DFT code (3 atoms): 14 s on one H200."]}